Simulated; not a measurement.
{"formula": "Ga2GeO4", "space_group": "Ama2", "property": "refractive index and optical absorption", "method": {"name": "r²SCAN by independent particles, moved to HSE06's gap, without excitons, local fields, phonons or spin–orbit coupling", "program": "dft", "known_error": "In our tests on 54 crystals with direct gaps over 1.2 eV, it missed the refractive index measured below the gap by 3% on average, while Abbe numbers were about a quarter too high, and absorption near the edge was often only half the measured."}, "notes": ["The remaining notes are on the crystal's structure and ground state.", "The gap in r²SCAN is typically 20 to 30% too narrow, by our tests."], "values": {"refractive_index_at_long_wavelengths": 1.85, "electronic_permittivity": 3.42, "refractive_index_at_589_nm": 1.9, "refractive_index_at_589_nm_by_polarisation": {"along a": 1.89, "along b": 1.86, "along c": 1.94}, "birefringence_at_long_wavelengths": 0.071, "birefringence_at_589_nm": 0.079, "abbe_number": 25, "onset_of_direct_absorption_at_1_per_μm_eV": 4.73, "onset_above_band_gap_eV": 0.08, "onset_of_direct_absorption_at_10_per_μm_eV": 4.8, "direct_absorption_at_589_nm_per_μm": 0, "efficiency_of_an_ideal_solar_cell_0.5_μm_thick_by_direct_absorption_percent": 0.0}, "structure": {"cell": {"a": 8.285, "b": 9.777, "c": 5.077}, "sites": [["Ga", "8c", 0.0505, 0.1667, 0], ["Ge", "4b", 0.25, 0.0805, 0.4878], ["O", "4a", 0, 0, 0.1151], ["O", "4b", 0.25, 0.1902, 0.1767], ["O", "8c", 0.0785, 0.197, 0.6438]], "relaxed_in": "r²SCAN", "starting_structure": "a guess, made by putting other elements into another crystal's structure, and relaxing or resizing it with learned potentials"}, "ground_state": {"method": "r²SCAN", "program": "dft", "energy_above_hull_meV_per_atom": 124, "magnetic_order": "none"}, "notes_on_the_results": {"notes": ["Every transition is moved up by 0.79 eV, which makes the least direct gap 4.73 eV, as in HSE06. The band gap in HSE06 is 4.66 eV, and without phonons nothing is absorbed between the two.", "The transition across r²SCAN's least direct gap, at Γ, is allowed: its Kane energy 2|p|²/m is 1.38 eV, as a mean over polarisations (4.2 along a, 0.00 along b and 0.00 along c).", "Up to 12 eV, the mean ε₂, smoothed, has peaks of 3.8 at 5.2 eV, 3.7 at 6.4 eV and 2.9 at 9.6 eV.", "The onsets share the error of HSE06's gap. In our tests on crystals other than halides to which it gave 4 to 6 eV, HSE06 missed 14 measured band gaps by 0.4 eV on average, nearly always too narrow, and 28 edges of absorption by as much, either way."]}, "run_times": {"this_property": ["HSE06 single point with band energies (14 atoms, 32 k-points, bands at 2 k-points): 35 s on 16 vCPUs (AMD EPYC).", "r²SCAN single point with independent-particle optics, 2 runs (14 atoms, 108 k-points): 23 s (1 k-point for the optics, 26 empty bands) and 4.8 min (44 empty bands) on 4 vCPUs.", "Together these used 30 vCPU-minutes."]}}